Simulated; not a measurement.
{"formula": "LaSn2Se4", "space_group": "Cmcm", "property": "electric field gradients and quadrupole couplings", "method": {"name": "r²SCAN+rVV10", "program": "dft", "known_error": "In our tests on 74 crystals, 83 quadrupole couplings of various elements lay typically 10% from the measured ones, and within 25% four times in five, though small ones can be far off."}, "notes": ["The gradients are for atoms at rest. Vzz is the tensor's principal value of largest size. A coupling is the size of eQVzz/h, for the isotope's tabulated quadrupole moment Q (Stone, IAEA, INDC(NDS)-0833, 2021). A site's number counts its element's sites in the structure's order.", "Spin–orbit coupling is left out, which can move the gradients at and beside Sn. In our tests it moved some heavy elements' by next to nothing, and Bi's in Bi₂Se₃ by over half."], "caution": "Some of these results are doubtful; see the notes after them.", "structure": {"cell": {"a": 4.122, "b": 13.456, "c": 13.817}, "sites": [["La", "4c", 0, 0.1098, 0.25], ["Sn", "8f", 0, 0.3674, 0.0631], ["Se", "4a", 0, 0, 0], ["Se", "4c", 0, 0.4516, 0.25], ["Se", "8f", 0, 0.278, 0.6229]], "relaxed_in": "r²SCAN+rVV10", "starting_structure": "a calculated one from the Alexandria database"}, "values": {"sites": {"La": {"Vzz_1e21_V_per_m2": 11.6, "asymmetry": 0.77, "Vzz_axis": "along c", "isotope": "139La", "quadrupole_coupling_size_MHz": 57.9, "highest_NQR_line_MHz": 11.6}, "Sn": {"Vzz_1e21_V_per_m2": -6.04, "asymmetry": 0.24}, "Se1": {"Vzz_1e21_V_per_m2": -21.9, "asymmetry": 0.05}, "Se2": {"Vzz_1e21_V_per_m2": 18.7, "asymmetry": 0.61}, "Se3": {"Vzz_1e21_V_per_m2": -2.86, "asymmetry": 0.84}}}, "ground_state": {"method": "r²SCAN+rVV10", "program": "dft", "energy_above_hull_meV_per_atom": 96, "magnetic_order": "none"}, "notes_on_the_results": {"notes": ["At Sn, Se1, Se2 and Se3, a coarser mesh of k-points may change the gradient by up to a quarter, or by 0.04 × 10²¹ V/m² where it is small.", "Where the asymmetry is near 1, Vzz's sign and axis say little."]}, "run_times": {"this_property": ["r²SCAN+rVV10 single point with electric field gradients, 2 runs (14 atoms): 24 s (240 k-points) and 51 s (576 k-points) on 16 vCPUs (Intel Xeon)."]}}